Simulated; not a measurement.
{"formula": "K2O2", "space_group": "Cmce", "property": "Seebeck coefficient against doping and temperature", "of": {"carriers": "electrons"}, "method": {"name": "Boltzmann equation at a constant relaxation time, on r²SCAN's bands with spin–orbit coupling", "program": "The DFT code and BoltzTraP2 26.3.1", "known_error": "In our only tests with gaps over 1 eV in r²SCAN, on three oxides and TiCoSb, whose gaps reach 2.2 eV, it fell short of all 14 measured coefficients, typically by a third."}, "notes": ["BoltzTraP2 interpolated the bands from 144 k-points that symmetry leaves distinct, and misses further points near the edges by about 2 meV.", "Each mass is that of one parabolic band with as many electrons and the same conductivity or Seebeck coefficient.", "The values without an axis are for grains of all orientations side by side.", "While one sign of carrier conducts, the coefficient depends on how the relaxation time changes with energy, and not on its length. The second set of values has scattering in proportion to the density of states, which in doped crystals missed measurements by more, nearly always falling short, and sometimes had the wrong sign.", "The highest power factor is sought among the dopings of 10¹⁷ to 10²¹ per cm³ that give the coefficient the carriers' own sign, and leave the Fermi level within 0.5 eV of the gap.", "Doping only moves the Fermi level in the static crystal's bands, which is crude at 10²¹ per cm³. Phonon drag and polarons are left out, and whether the crystal can be so doped or so heated isn't calculated.", "The remaining notes are on the crystal's structure and ground state.", "The gap in r²SCAN is typically 20 to 30% too narrow, by our tests."], "values": {"net_doping_per_cm3": [1e+18, 1e+19, 1e+20, 1e+21], "seebeck_coefficient_microvolt_per_K": {"300 K": [-571, -374, -188, -57], "600 K": [-665, -467, -273, -105], "900 K": [-716, -518, -322, -139]}, "seebeck_coefficient_with_scattering_by_density_of_states_microvolt_per_K": {"300 K": [-513, -317, -137, -45], "600 K": [-613, -415, -225, -84], "900 K": [-672, -474, -280, -112]}, "seebeck_coefficient_by_axis_microvolt_per_K": {"a": {"300 K": [-578, -380, -195, -59], "600 K": [-671, -473, -278, -104], "900 K": [-718, -520, -323, -136]}, "b": {"300 K": [-560, -363, -174, -49], "600 K": [-647, -450, -256, -98], "900 K": [-704, -506, -310, -138]}, "c": {"300 K": [-574, -377, -191, -62], "600 K": [-672, -474, -281, -114], "900 K": [-726, -527, -331, -148]}}, "conductivity_over_relaxation_time_1e18_per_ohm_m_s": {"300 K": [0.025, 0.25, 2.4, 20], "600 K": [0.023, 0.23, 2.2, 20], "900 K": [0.021, 0.21, 2.1, 20]}, "conductivity_over_relaxation_time_by_axis_1e18_per_ohm_m_s": {"a": {"300 K": [0.038, 0.38, 3.7, 34], "600 K": [0.036, 0.36, 3.6, 33], "900 K": [0.034, 0.34, 3.4, 32]}, "b": {"300 K": [0.023, 0.23, 2.2, 14], "600 K": [0.018, 0.18, 1.8, 14], "900 K": [0.016, 0.16, 1.6, 14]}, "c": {"300 K": [0.014, 0.14, 1.4, 13], "600 K": [0.013, 0.13, 1.3, 13], "900 K": [0.013, 0.13, 1.3, 13]}}, "fermi_level_above_the_conduction_band_bottom_eV": {"300 K": [-0.11, -0.05, 0.02, 0.17], "600 K": [-0.27, -0.15, -0.03, 0.16], "900 K": [-0.46, -0.28, -0.09, 0.14]}, "conductivity_mass_in_electron_masses": {"300 K": [1.1, 1.1, 1.2, 1.4], "600 K": [1.2, 1.2, 1.3, 1.4], "900 K": [1.3, 1.3, 1.3, 1.4]}, "seebeck_mass_in_electron_masses": {"300 K": [1.8, 1.8, 1.9, 1.9], "600 K": [1.9, 1.9, 1.9, 1.9], "900 K": [1.9, 1.9, 1.9, 1.8]}, "highest_power_factor_over_relaxation_time_1e10_W_per_m_K2_s": {"300 K": 9.2, "600 K": 24, "900 K": 38}, "doping_at_that_power_factor_per_cm3": {"300 K": 2e+20, "600 K": 5e+20, "900 K": 8e+20}, "seebeck_coefficient_at_that_power_factor_microvolt_per_K": {"300 K": -133, "600 K": -147, "900 K": -156}, "gap_of_these_bands_eV": 2.95}, "structure": {"cell": {"a": 6.694, "b": 6.961, "c": 6.45}, "sites": [["K", "8e", 0.25, 0.159, 0.25], ["O", "8f", 0, 0.0874, 0.5687]], "relaxed_in": "r²SCAN", "starting_structure": "a measured one from the Crystallography Open Database"}, "ground_state": {"method": "r²SCAN", "program": "dft", "energy_above_hull_meV_per_atom": 0, "magnetic_order": "none"}, "notes_on_the_results": {"notes": ["The bands have a gap of 2.95 eV, against a gap of 2.95 eV without spin–orbit coupling.", "Within 0.3 eV of their bottom, the conduction bands have minima at a point near k = (0, 0.31, 0) (2 valleys). Here k is in the reciprocal axes of the conventional cell. Valleys with a barrier of under 15 meV between them count as one."]}, "run_times": {"this_property": ["r²SCAN+SOC single point with band energies, 3 runs (8 atoms, 72 k-points): from 4 s (bands at 55 k-points) to 18 s (bands at 99 k-points) on 16 vCPUs, summing to 31 s.", "BoltzTraP2, band interpolation and Boltzmann transport (8 atoms, 6 bands, 144 irreducible k-points): 5 s on 4 vCPUs (AMD EPYC).", "BoltzTraP2, band interpolation and search for valleys (8 atoms, 6 bands, 144 irreducible k-points): 3 s on 4 vCPUs (AMD EPYC).", "Together these used 8.8 vCPU-minutes."]}}